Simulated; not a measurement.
{"pair": "B–Co", "atomic_numbers": [5, 27], "series": ["Short-range repulsion between B and another atom", "Short-range repulsion between Co and another atom"], "about": "The energy of two neutral atoms as they're pushed together, over that of the separate atoms in the same method. It sets how an ion scatters and slows in plasma etching, sputtering and implantation. Each value is that of the lowest electronic state found with the nuclei at rest. A real collision can be too fast to stay in that state, and can eject electrons, and in a solid the neighbours change the last few eV.", "method": "All-electron calculations in PySCF, spin-unrestricted, with scalar relativity (spin-free X2C), Gaussian nuclei, density fitting and no spin–orbit coupling. The basis is Dyall's uncontracted all-electron triple-zeta one, to which we added even-tempered diffuse functions, and d and f functions in its gaps. It has no counterpoise correction. Of the functionals, r²SCAN is the main one, and only ωB97M-V has a term for dispersion.", "search": "At each distance r²SCAN searched the spins and the numbers of filled σ, π, δ and φ orbitals, in the like double-zeta basis, with real orbitals and the symmetry C2v. It moved one electron at a time, tried the neighbouring distances' configurations and orbitals, and tried opposite spins on the two atoms. The other methods ranked up to twelve of its configurations within 2 eV of its lowest, in that basis. Its own lowest few and each of theirs were then run in the triple-zeta basis, where each method gives its lowest. They all start from r²SCAN's orbitals, so they can miss a state that it puts higher or lacks, as where Hartree–Fock would part the two spins further, or slide into another of the same symmetry. No solution's stability was tested, so one may be a saddle point, and too high. For each free atom, up to eight within 2 eV were run in every method. A d-block atom was also run from every high-spin filling of its s and d orbitals, and of their hybrids. Under about 100 eV, Hartree–Fock then made a like search of its own for the pair, and gives the lower of its two results. MP2 and CCSD(T) weren't run on that search's states.", "correlated_methods": "CCSD(T) is unrestricted MP2 in the triple-zeta basis, plus the difference between CCSD(T) and MP2 in the double-zeta one, without its highest empty orbitals. For the pair it's the lowest over the configurations that are lowest in r²SCAN, ωB97M-V or MP2. A run with an amplitude over 0.6 has broken down, and isn't counted, for the pair or for an atom. CCSD(T) also needs the same Hartree–Fock determinant in both bases. So under 100 eV it isn't given where a jump in the difference between their MP2 correlation energies suggests otherwise, as at about 0.2% of points. MP2 and CCSD(T) correlate all 32 electrons.", "formulas": "ZBL, Kr–C and Molière aren't calculations of this pair. They're the general screened Coulomb formulas that simulators of sputtering and implantation use, with the last two on Firsov's screening length, as in SDTrimSP's manual (Mutzke et al., report IPP 2019-02).", "numerical_checks": "A sample of 89 pairs was searched again, about twice as widely. Atoms with open d shells are the hardest to search, and there is one such atom in 39 of those pairs, and two in 14. Of the sample's 1845 distances, the second search was over 0.05 eV lower at 5 (at worst by 0.08 eV, for Mg–La at 2.2 Å, or 4% of its energy of 2.11 eV), and the first at 4 (at worst by 0.12 eV, for Br–Zr at 2 Å, or 7.1% of its energy of -1.67 eV). At 24 test geometries of 12 pairs, a much finer grid, exact integrals on the same density, and dropping fewer nearly dependent functions each moved r²SCAN's repulsion by at most 0.004 eV, and at most 0.7%.", "lab_check": "This sort of pair hasn't been checked against measurements, which we have only for pairs of noble gases. Pairs of noble gases missed our check against 26 curves of 14 pairs, which were fitted to the scattering of fast beams between 1954 and 1974, and mostly come from one review (Leonas, Sov. Phys. Usp. 15, 266 (1973)). At the middles of those curves, from 0.4 to 78 eV, r²SCAN's closest approach is off by a mean 5.4% (the mark was 5%, the signed mean is +3.7% and the worst 13%), CCSD(T)'s by 5.4% and the ZBL formula's by 9.7%. In its changes between pairs, of a mean 0.61 Å, r²SCAN is off by 21% (the mark was a third), with the right sign in 219 of the 222 over 0.1 Å.", "doubts": ["CCSD(T) puts the free Co atom's configuration that is lowest in r²SCAN 0.6 eV over another. So the two methods' curves end in unlike atoms, and r²SCAN's last few eV are less sure, as are the formulas' errors against them.", "Some of these results are doubtful; see the notes after them."], "free_atoms_in_r²SCAN": {"B": {"spin": 1, "highest_filled_level_eV": -4.58}, "Co": {"spin": 3, "highest_filled_level_eV": -4.22}}, "energies_eV": [{"distance_Å": 0.1, "r²SCAN": 9642.6, "LDA": 9636.9, "PBE0": 9642.1, "ωB97M-V": 9644.3, "Hartree–Fock": 9647.3, "MP2": 9642.1, "CCSD(T)": 9643.3, "ZBL": 9600.7, "Kr–C": 9820.6, "Molière": 9377.2}, {"distance_Å": 0.125, "r²SCAN": 6727.1, "LDA": 6720.7, "PBE0": 6726.7, "ωB97M-V": 6728.8, "Hartree–Fock": 6732.3, "MP2": 6727.3, "CCSD(T)": 6728.3, "ZBL": 6681.1, "Kr–C": 6839.4, "Molière": 6543.3}, {"distance_Å": 0.15, "r²SCAN": 4908.0, "LDA": 4901.7, "PBE0": 4907.7, "ωB97M-V": 4909.7, "Hartree–Fock": 4913.0, "MP2": 4908.5, "CCSD(T)": 4909.4, "ZBL": 4879.9, "Kr–C": 5007.1, "Molière": 4797.2}, {"distance_Å": 0.2, "r²SCAN": 2814.8, "LDA": 2809.5, "PBE0": 2814.6, "ωB97M-V": 2816.0, "Hartree–Fock": 2818.3, "MP2": 2814.7, "CCSD(T)": 2815.2, "ZBL": 2858.4, "Kr–C": 2960.8, "Molière": 2848.7}, {"distance_Å": 0.25, "r²SCAN": 1728.1, "LDA": 1723.5, "PBE0": 1727.9, "ωB97M-V": 1729.0, "Hartree–Fock": 1730.6, "MP2": 1727.3, "CCSD(T)": 1727.8, "ZBL": 1815.5, "Kr–C": 1906.9, "Molière": 1852.5}, {"distance_Å": 0.3, "r²SCAN": 1124.3, "LDA": 1119.9, "PBE0": 1124.1, "ωB97M-V": 1125.1, "Hartree–Fock": 1126.5, "MP2": 1123.3, "CCSD(T)": 1123.8, "ZBL": 1216.8, "Kr–C": 1298.1, "Molière": 1282.2}, {"distance_Å": 0.35, "r²SCAN": 769.9, "LDA": 765.6, "PBE0": 769.7, "ωB97M-V": 770.8, "Hartree–Fock": 772.2, "MP2": 769.1, "CCSD(T)": 769.7, "ZBL": 848.4, "Kr–C": 918.8, "Molière": 928.5}, {"distance_Å": 0.4, "r²SCAN": 548.9, "LDA": 544.8, "PBE0": 548.9, "ωB97M-V": 550.0, "Hartree–Fock": 551.9, "MP2": 548.6, "CCSD(T)": 549.2, "ZBL": 610.0, "Kr–C": 669.4, "Molière": 695.3}, {"distance_Å": 0.45, "r²SCAN": 400.7, "LDA": 396.8, "PBE0": 400.9, "ωB97M-V": 401.9, "Hartree–Fock": 404.5, "MP2": 400.9, "CCSD(T)": 401.6, "ZBL": 449.6, "Kr–C": 498.9, "Molière": 534.1}, {"distance_Å": 0.5, "r²SCAN": 294.5, "LDA": 290.7, "PBE0": 294.7, "ωB97M-V": 295.7, "Hartree–Fock": 298.8, "MP2": 294.7, "CCSD(T)": 295.6, "ZBL": 338.2, "Kr–C": 378.8, "Molière": 418.3}, {"distance_Å": 0.6, "r²SCAN": 158.7, "LDA": 154.9, "PBE0": 158.9, "ωB97M-V": 159.6, "Hartree–Fock": 163.8, "MP2": 158.4, "CCSD(T)": 159.7, "ZBL": 201.1, "Kr–C": 228.3, "Molière": 267.6}, {"distance_Å": 0.7, "r²SCAN": 85.3, "LDA": 81.74, "PBE0": 85.65, "ωB97M-V": 86.16, "Hartree–Fock": 91.2, "MP2": 84.94, "CCSD(T)": 86.52, "ZBL": 125.8, "Kr–C": 144.2, "Molière": 178.0}, {"distance_Å": 0.8, "r²SCAN": 45.89, "LDA": 42.7, "PBE0": 46.3, "ωB97M-V": 46.6, "Hartree–Fock": 52.77, "MP2": 44.08, "CCSD(T)": 46.79, "ZBL": 81.75, "Kr–C": 94.41, "Molière": 121.4}, {"distance_Å": 0.9, "r²SCAN": 24.6, "LDA": 21.72, "PBE0": 25.04, "ωB97M-V": 25.23, "Hartree–Fock": 31.12, "MP2": 22.54, "CCSD(T)": 25.43, "ZBL": 54.71, "Kr–C": 63.66, "Molière": 84.38}, {"distance_Å": 1.0, "r²SCAN": 12.79, "LDA": 10.1, "PBE0": 13.29, "ωB97M-V": 13.4, "Hartree–Fock": 19.1, "MP2": 10.4, "CCSD(T)": 13.57, "ZBL": 37.48, "Kr–C": 43.95, "Molière": 59.44}, {"distance_Å": 1.1, "r²SCAN": 6.0, "LDA": 3.414, "PBE0": 6.566, "ωB97M-V": 6.629, "Hartree–Fock": 12.28, "MP2": 3.192, "CCSD(T)": 6.739, "ZBL": 26.18, "Kr–C": 30.92, "Molière": 42.32}, {"distance_Å": 1.2, "r²SCAN": 1.998, "LDA": -0.52, "PBE0": 2.648, "ωB97M-V": 2.687, "Hartree–Fock": 8.152, "MP2": -1.305, "CCSD(T)": 2.703, "ZBL": 18.58, "Kr–C": 22.09, "Molière": 30.39}, {"distance_Å": 1.3, "r²SCAN": -0.562, "LDA": -2.798, "PBE0": 0.176, "ωB97M-V": 0.444, "Hartree–Fock": 5.448, "MP2": -4.186, "CCSD(T)": 0.332, "ZBL": 13.38, "Kr–C": 15.98, "Molière": 21.98}, {"distance_Å": 1.4, "r²SCAN": -2.159, "LDA": -4.016, "PBE0": -1.353, "ωB97M-V": -0.993, "Hartree–Fock": 3.618, "MP2": -5.997, "CCSD(T)": -1.2, "ZBL": 9.762, "Kr–C": 11.68, "Molière": 15.99}], "closest_approach": {"about": "The turning point of a head-on collision with that energy in the centre-of-mass frame, by interpolating each method's energies.", "values": [{"energy_eV": 1, "distance_Å": {"r²SCAN": 1.234, "LDA": 1.155, "PBE0": 1.261, "ωB97M-V": 1.271, "MP2": 1.143, "CCSD(T)": 1.267, "ZBL": 2.248, "Kr–C": 2.259, "Molière": 2.328}, "formulas'_errors_in_%_of_r²SCAN's_distance": {"ZBL": 82.2, "Kr–C": 83.1, "Molière": 88.7}, "of_the_methods_but_Hartree–Fock": {"spread_in_%_of_r²SCAN's_distance": 10.4, "against_ZBL": "all stop the atoms closer together"}}, {"energy_eV": 3, "distance_Å": {"r²SCAN": 1.17, "LDA": 1.108, "PBE0": 1.189, "ωB97M-V": 1.19, "MP2": 1.103, "CCSD(T)": 1.191, "ZBL": 1.81, "Kr–C": 1.862, "Molière": 1.95}, "formulas'_errors_in_%_of_r²SCAN's_distance": {"ZBL": 54.7, "Kr–C": 59.1, "Molière": 66.6}, "of_the_methods_but_Hartree–Fock": {"spread_in_%_of_r²SCAN's_distance": 7.4, "against_ZBL": "all stop the atoms closer together"}}, {"energy_eV": 10, "distance_Å": {"r²SCAN": 1.035, "LDA": 1.001, "PBE0": 1.042, "ωB97M-V": 1.043, "Hartree–Fock": 1.15, "MP2": 1.004, "CCSD(T)": 1.046, "ZBL": 1.392, "Kr–C": 1.45, "Molière": 1.551}, "formulas'_errors_in_%_of_r²SCAN's_distance": {"ZBL": 34.5, "Kr–C": 40.2, "Molière": 49.8}, "of_the_methods_but_Hartree–Fock": {"spread_in_%_of_r²SCAN's_distance": 4.3, "against_ZBL": "all stop the atoms closer together"}}, {"energy_eV": 30, "distance_Å": {"r²SCAN": 0.868, "LDA": 0.853, "PBE0": 0.871, "ωB97M-V": 0.872, "Hartree–Fock": 0.907, "MP2": 0.858, "CCSD(T)": 0.873, "ZBL": 1.061, "Kr–C": 1.109, "Molière": 1.204}, "formulas'_errors_in_%_of_r²SCAN's_distance": {"ZBL": 22.2, "Kr–C": 27.7, "Molière": 38.6}, "of_the_methods_but_Hartree–Fock": {"spread_in_%_of_r²SCAN's_distance": 2.3, "against_ZBL": "all stop the atoms closer together"}}, {"energy_eV": 100, "distance_Å": {"r²SCAN": 0.674, "LDA": 0.669, "PBE0": 0.675, "ωB97M-V": 0.676, "Hartree–Fock": 0.684, "MP2": 0.674, "CCSD(T)": 0.676, "ZBL": 0.752, "Kr–C": 0.786, "Molière": 0.853}, "formulas'_errors_in_%_of_r²SCAN's_distance": {"ZBL": 11.6, "Kr–C": 16.6, "Molière": 26.5}, "of_the_methods_but_Hartree–Fock": {"spread_in_%_of_r²SCAN's_distance": 1.2, "against_ZBL": "all stop the atoms closer together"}}, {"energy_eV": 300, "distance_Å": {"r²SCAN": 0.497, "LDA": 0.495, "PBE0": 0.4972, "ωB97M-V": 0.4977, "Hartree–Fock": 0.4994, "MP2": 0.4972, "CCSD(T)": 0.4976, "ZBL": 0.522, "Kr–C": 0.545, "Molière": 0.573}, "formulas'_errors_in_%_of_r²SCAN's_distance": {"ZBL": 5.0, "Kr–C": 9.6, "Molière": 15.4}, "of_the_methods_but_Hartree–Fock": {"spread_in_%_of_r²SCAN's_distance": 0.5, "against_ZBL": "all stop the atoms closer together"}}, {"energy_eV": 1000, "distance_Å": {"r²SCAN": 0.3148, "LDA": 0.3143, "PBE0": 0.3148, "ωB97M-V": 0.315, "Hartree–Fock": 0.3151, "MP2": 0.3147, "CCSD(T)": 0.3148, "ZBL": 0.3266, "Kr–C": 0.3373, "Molière": 0.338}, "formulas'_errors_in_%_of_r²SCAN's_distance": {"ZBL": 3.7, "Kr–C": 7.1, "Molière": 7.3}, "of_the_methods_but_Hartree–Fock": {"spread_in_%_of_r²SCAN's_distance": 0.2, "against_ZBL": "all stop the atoms closer together"}}, {"energy_eV": 3000, "distance_Å": {"r²SCAN": 0.1939, "LDA": 0.1937, "PBE0": 0.1939, "ωB97M-V": 0.1939, "Hartree–Fock": 0.194, "MP2": 0.1939, "CCSD(T)": 0.1939, "ZBL": 0.1951, "Kr–C": 0.1986, "Molière": 0.1945}, "formulas'_errors_in_%_of_r²SCAN's_distance": {"ZBL": 0.6, "Kr–C": 2.5, "Molière": 0.4}, "of_the_methods_but_Hartree–Fock": {"spread_in_%_of_r²SCAN's_distance": 0.1, "against_ZBL": "all stop the atoms closer together"}}]}, "momentum_transfer_cross_section": {"about": "The classical scattering integral of 1 − cos θ over the impact area, at that energy in the centre-of-mass frame, by our own quadrature. A calculated curve counts only where it's positive, so the pair's attraction is left out. The nuclear stopping is the energy that the moving atom loses to one at rest, integrated over the impact area, and so is that area times half its loss in a head-on collision. It's for the elements' mean masses, and leaves out electronic stopping.", "values": [{"energy_eV": 100, "area_Å²": {"r²SCAN": 1.7, "LDA": 1.67, "PBE0": 1.7, "ωB97M-V": 1.7, "MP2": 1.69, "CCSD(T)": 1.71, "ZBL": 2.23, "Kr–C": 2.44, "Molière": 2.89}, "formulas'_errors_in_%_of_r²SCAN's_area": {"ZBL": 31.3, "Kr–C": 43.6, "Molière": 70.3}, "nuclear_stopping": {"B on Co": {"energy_in_the_laboratory_eV": 118, "eV_Å²": {"r²SCAN": 52.7, "ZBL": 69.2}}, "Co on B": {"energy_in_the_laboratory_eV": 645, "eV_Å²": {"r²SCAN": 287.0, "ZBL": 377.0}}}}, {"energy_eV": 300, "area_Å²": {"r²SCAN": 0.981, "LDA": 0.972, "PBE0": 0.981, "ωB97M-V": 0.984, "MP2": 0.984, "CCSD(T)": 0.984, "ZBL": 1.12, "Kr–C": 1.23, "Molière": 1.41}, "formulas'_errors_in_%_of_r²SCAN's_area": {"ZBL": 14.6, "Kr–C": 25.0, "Molière": 43.6}, "nuclear_stopping": {"B on Co": {"energy_in_the_laboratory_eV": 355, "eV_Å²": {"r²SCAN": 91.3, "ZBL": 105.0}}, "Co on B": {"energy_in_the_laboratory_eV": 1936, "eV_Å²": {"r²SCAN": 498.0, "ZBL": 570.0}}}}, {"energy_eV": 1000, "area_Å²": {"r²SCAN": 0.436, "LDA": 0.434, "PBE0": 0.436, "ωB97M-V": 0.436, "MP2": 0.436, "CCSD(T)": 0.436, "ZBL": 0.47, "Kr–C": 0.507, "Molière": 0.534}, "formulas'_errors_in_%_of_r²SCAN's_area": {"ZBL": 7.8, "Kr–C": 16.4, "Molière": 22.5}, "nuclear_stopping": {"B on Co": {"energy_in_the_laboratory_eV": 1183, "eV_Å²": {"r²SCAN": 135.0, "ZBL": 146.0}}, "Co on B": {"energy_in_the_laboratory_eV": 6452, "eV_Å²": {"r²SCAN": 737.0, "ZBL": 794.0}}}}, {"energy_eV": 3000, "area_Å²": {"r²SCAN": 0.176, "LDA": 0.176, "PBE0": 0.176, "ωB97M-V": 0.177, "MP2": 0.177, "CCSD(T)": 0.176, "ZBL": 0.184, "Kr–C": 0.194, "Molière": 0.19}, "formulas'_errors_in_%_of_r²SCAN's_area": {"ZBL": 4.2, "Kr–C": 9.7, "Molière": 7.9}, "nuclear_stopping": {"B on Co": {"energy_in_the_laboratory_eV": 3550, "eV_Å²": {"r²SCAN": 164.0, "ZBL": 171.0}}, "Co on B": {"energy_in_the_laboratory_eV": 19355, "eV_Å²": {"r²SCAN": 895.0, "ZBL": 932.0}}}}]}, "electronic_states": {"about": "In r²SCAN. The screening is the energy as a share of the bare nuclei's repulsion. The spin is the excess of electrons with one spin over those with the other, or 2S. Where S² is well over S(S + 1), the determinant mixes several spin states, and its spin needn't be the true ground state's. Other methods' spins are given where their lowest configuration's differs. A dipole is positive if the second atom's end is. The next configuration's energy is over the lowest's, and is given only where one that was run lies within 1 eV. It has to differ in its numbers of σ, π, δ or φ electrons, or of doubly filled orbitals.", "values": [{"distance_Å": 0.1, "screening": 0.496, "electrons": "15 σ, 13 π, 4 δ", "spin": 2, "S²": 2.0, "highest_filled_level_eV": -4.13, "dipole_D": -0.44, "next_configuration_eV": 0.53, "starts_tried": 10}, {"distance_Å": 0.125, "screening": 0.433, "electrons": "15 σ, 13 π, 4 δ", "spin": 2, "S²": 2.0, "highest_filled_level_eV": -4.08, "dipole_D": -0.41, "next_configuration_eV": 0.55, "starts_tried": 11}, {"distance_Å": 0.15, "screening": 0.379, "electrons": "15 σ, 13 π, 4 δ", "spin": 2, "S²": 2.0, "highest_filled_level_eV": -4.01, "dipole_D": -0.31, "next_configuration_eV": 0.47, "starts_tried": 11}, {"distance_Å": 0.2, "screening": 0.29, "electrons": "15 σ, 13 π, 4 δ", "spin": 2, "S²": 2.0, "highest_filled_level_eV": -3.82, "dipole_D": -0.21, "spin_in_other_methods": {"LDA": 0, "ωB97M-V": 0, "MP2": 0, "CCSD(T)": 0}, "next_configuration_eV": 0.17, "starts_tried": 12}, {"distance_Å": 0.25, "screening": 0.222, "electrons": "16 σ, 12 π, 4 δ", "spin": 0, "S²": 0.0, "highest_filled_level_eV": -3.81, "dipole_D": -3.25, "spin_in_other_methods": {"Hartree–Fock": 2}, "next_configuration_eV": 0.05, "starts_tried": 11}, {"distance_Å": 0.3, "screening": 0.174, "electrons": "16 σ, 12 π, 4 δ", "spin": 0, "S²": 0.0, "highest_filled_level_eV": -3.81, "dipole_D": -3.7, "spin_in_other_methods": {"Hartree–Fock": 2}, "next_configuration_eV": 0.09, "starts_tried": 11}, {"distance_Å": 0.35, "screening": 0.139, "electrons": "16 σ, 12 π, 4 δ", "spin": 0, "S²": 0.0, "highest_filled_level_eV": -3.77, "dipole_D": -4.15, "spin_in_other_methods": {"Hartree–Fock": 2}, "next_configuration_eV": 0.05, "starts_tried": 11}, {"distance_Å": 0.4, "screening": 0.113, "electrons": "15 σ, 13 π, 4 δ", "spin": 2, "S²": 2.0, "highest_filled_level_eV": -3.47, "dipole_D": -1.34, "spin_in_other_methods": {"LDA": 0, "PBE0": 0, "ωB97M-V": 0, "MP2": 0, "CCSD(T)": 0}, "next_configuration_eV": 0.02, "starts_tried": 12}, {"distance_Å": 0.45, "screening": 0.0928, "electrons": "15 σ, 13 π, 4 δ", "spin": 2, "S²": 2.0, "highest_filled_level_eV": -3.45, "dipole_D": -1.67, "spin_in_other_methods": {"LDA": 0, "PBE0": 0, "ωB97M-V": 0, "MP2": 0, "CCSD(T)": 0}, "next_configuration_eV": 0.09, "starts_tried": 12}, {"distance_Å": 0.5, "screening": 0.0757, "electrons": "15 σ, 13 π, 4 δ", "spin": 2, "S²": 2.0, "highest_filled_level_eV": -3.43, "dipole_D": -1.97, "spin_in_other_methods": {"LDA": 0, "ωB97M-V": 0, "MP2": 0, "CCSD(T)": 0}, "next_configuration_eV": 0.14, "starts_tried": 12}, {"distance_Å": 0.6, "screening": 0.049, "electrons": "15 σ, 13 π, 4 δ", "spin": 2, "S²": 2.0, "highest_filled_level_eV": -3.38, "dipole_D": -2.13, "spin_in_other_methods": {"LDA": 0, "PBE0": 0, "ωB97M-V": 0, "MP2": 0, "CCSD(T)": 0}, "next_configuration_eV": 0.08, "starts_tried": 12}, {"distance_Å": 0.7, "screening": 0.0307, "electrons": "16 σ, 12 π, 4 δ", "spin": 0, "S²": 0.4, "highest_filled_level_eV": -3.89, "dipole_D": -1.3, "spin_in_other_methods": {"Hartree–Fock": 2}, "next_configuration_eV": 0.49, "starts_tried": 8}, {"distance_Å": 0.8, "screening": 0.0189, "electrons": "16 σ, 12 π, 4 δ", "spin": 0, "S²": 0.0, "highest_filled_level_eV": -4.16, "dipole_D": 0.6, "starts_tried": 14}, {"distance_Å": 0.9, "screening": 0.0114, "electrons": "16 σ, 12 π, 4 δ", "spin": 0, "S²": 0.0, "highest_filled_level_eV": -3.93, "dipole_D": 1.8, "spin_in_other_methods": {"Hartree–Fock": 2}, "starts_tried": 14}, {"distance_Å": 1.0, "screening": 0.00658, "electrons": "16 σ, 12 π, 4 δ", "spin": 0, "S²": 0.0, "highest_filled_level_eV": -3.5, "dipole_D": 2.43, "spin_in_other_methods": {"Hartree–Fock": 2}, "starts_tried": 13}, {"distance_Å": 1.1, "screening": 0.00339, "electrons": "16 σ, 12 π, 4 δ", "spin": 0, "S²": 0.0, "highest_filled_level_eV": -3.29, "dipole_D": 2.79, "spin_in_other_methods": {"Hartree–Fock": 2}, "next_configuration_eV": 0.61, "starts_tried": 13}, {"distance_Å": 1.2, "screening": 0.00123, "electrons": "16 σ, 12 π, 4 δ", "spin": 0, "S²": 0.0, "highest_filled_level_eV": -3.19, "dipole_D": 3.06, "spin_in_other_methods": {"Hartree–Fock": 2}, "next_configuration_eV": 0.16, "starts_tried": 14}, {"distance_Å": 1.3, "screening": -0.000376, "electrons": "17 σ, 12 π, 3 δ", "spin": 2, "S²": 2.03, "highest_filled_level_eV": -4.6, "dipole_D": 0.94, "spin_in_other_methods": {"LDA": 0, "ωB97M-V": 0, "MP2": 0, "CCSD(T)": 0}, "next_configuration_eV": 0.24, "starts_tried": 15}, {"distance_Å": 1.4, "screening": -0.00155, "electrons": "17 σ, 12 π, 3 δ", "spin": 2, "S²": 2.05, "highest_filled_level_eV": -4.74, "dipole_D": 1.24, "spin_in_other_methods": {"LDA": 0, "MP2": 0}, "next_configuration_eV": 0.58, "starts_tried": 16}]}, "convergence_with_the_basis": [{"distance_Å": 0.2, "r²SCAN_eV": {"double_zeta": 2824.4, "triple_zeta": 2814.8, "quadruple_zeta": 2814.3}, "triple_over_quadruple_in_%": 0.0}, {"distance_Å": 0.5, "r²SCAN_eV": {"double_zeta": 298.4, "triple_zeta": 294.5, "quadruple_zeta": 294.2}, "triple_over_quadruple_in_%": 0.1}, {"distance_Å": 0.9, "r²SCAN_eV": {"double_zeta": 25.36, "triple_zeta": 24.6, "quadruple_zeta": 24.57}, "triple_over_quadruple_in_%": 0.1}, {"distance_Å": 1.2, "r²SCAN_eV": {"double_zeta": 2.284, "triple_zeta": 1.998, "quadruple_zeta": 1.985}, "triple_over_quadruple_in_%": 0.7}], "against_VASP": {"about": "How close VASP's PAW files can come. These are other runs than those above: r²SCAN without spin and with Fermi smearing of 0.3 eV, for the pair and its atoms, so that both codes treat spin and occupations alike. The values are free energies. VASP had its PBE-made files, a cubic box of 11 Å and the stated cutoff. Its error is against PySCF with all electrons, and includes those of its frozen cores, its overlapping spheres, its cutoff and its box, and that of PySCF's basis. The box's reached 3.5% in tests with Cs, at 3 eV. VASP's error is given as a percentage only where the all-electron repulsion is over 3 eV. A null is a run that didn't converge or finish, as VASP's may not where its spheres overlap far.", "values": [{"distance_Å": 0.6, "all_electrons_eV": 156.9, "VASP_eV": {"B and Co at 400 eV": 128.2, "B and Co_pv at 400 eV": 202.4, "B_h_GW and Co_sv_GW at 900 eV": 88.84}, "error_in_%": {"B and Co at 400 eV": -18.3, "B and Co_pv at 400 eV": 29.0, "B_h_GW and Co_sv_GW at 900 eV": -43.4}}, {"distance_Å": 0.7, "all_electrons_eV": 83.67, "VASP_eV": {"B and Co at 400 eV": 76.65, "B and Co_pv at 400 eV": 111.4, "B_h_GW and Co_sv_GW at 900 eV": 49.46}, "error_in_%": {"B and Co at 400 eV": -8.4, "B and Co_pv at 400 eV": 33.2, "B_h_GW and Co_sv_GW at 900 eV": -40.9}}, {"distance_Å": 0.8, "all_electrons_eV": 44.27, "VASP_eV": {"B and Co at 400 eV": 45.26, "B and Co_pv at 400 eV": 59.29, "B_h_GW and Co_sv_GW at 900 eV": 30.17}, "error_in_%": {"B and Co at 400 eV": 2.2, "B and Co_pv at 400 eV": 33.9, "B_h_GW and Co_sv_GW at 900 eV": -31.9}}, {"distance_Å": 0.9, "all_electrons_eV": 22.96, "VASP_eV": {"B and Co at 400 eV": 25.4, "B and Co_pv at 400 eV": 30.33, "B_h_GW and Co_sv_GW at 900 eV": 18.31}, "error_in_%": {"B and Co at 400 eV": 10.6, "B and Co_pv at 400 eV": 32.1, "B_h_GW and Co_sv_GW at 900 eV": -20.3}}, {"distance_Å": 1.0, "all_electrons_eV": 11.09, "VASP_eV": {"B and Co at 400 eV": 13.16, "B and Co_pv at 400 eV": 14.6, "B_h_GW and Co_sv_GW at 900 eV": 9.911}, "error_in_%": {"B and Co at 400 eV": 18.7, "B and Co_pv at 400 eV": 31.7, "B_h_GW and Co_sv_GW at 900 eV": -10.6}}, {"distance_Å": 1.1, "all_electrons_eV": 4.213, "VASP_eV": {"B and Co at 400 eV": 5.666, "B and Co_pv at 400 eV": 6.048, "B_h_GW and Co_sv_GW at 900 eV": 4.023}, "error_in_%": {"B and Co at 400 eV": 34.5, "B and Co_pv at 400 eV": 43.5, "B_h_GW and Co_sv_GW at 900 eV": -4.5}}, {"distance_Å": 1.2, "all_electrons_eV": 0.121, "VASP_eV": {"B and Co at 400 eV": 1.074, "B and Co_pv at 400 eV": 1.223, "B_h_GW and Co_sv_GW at 900 eV": 0.132}}, {"distance_Å": 1.3, "all_electrons_eV": -2.304, "VASP_eV": {"B and Co at 400 eV": -1.704, "B and Co_pv at 400 eV": -1.6, "B_h_GW and Co_sv_GW at 900 eV": -2.275}}, {"distance_Å": 1.4, "all_electrons_eV": -3.67, "VASP_eV": {"B and Co at 400 eV": -3.309, "B and Co_pv at 400 eV": -3.248, "B_h_GW and Co_sv_GW at 900 eV": -3.645}}, {"distance_Å": 1.5, "all_electrons_eV": -4.343, "VASP_eV": {"B and Co at 400 eV": -4.138, "B and Co_pv at 400 eV": -4.114, "B_h_GW and Co_sv_GW at 900 eV": -4.321}}, {"distance_Å": 1.6, "all_electrons_eV": -4.567, "VASP_eV": {"B and Co at 400 eV": -4.455, "B and Co_pv at 400 eV": -4.449, "B_h_GW and Co_sv_GW at 900 eV": -4.547}}, {"distance_Å": 1.8, "all_electrons_eV": -4.293, "VASP_eV": {"B and Co at 400 eV": -4.254, "B and Co_pv at 400 eV": -4.249, "B_h_GW and Co_sv_GW at 900 eV": -4.275}}]}, "notes_on_the_results": {"doubts": ["At 0.9, 1, 1.1, 1.2, 1.3, 1.4 Å MP2 is over 1.5 eV and over 10% from CCSD(T), so its second order isn't enough there."]}, "run_times": ["a free atom's levels in PySCF, in r²SCAN and then Hartree–Fock, to choose its frozen core, 2 runs (1 atoms): 2 to 7 s each on 16 vCPUs (AMD EPYC).", "all-electron runs of a free atom in PySCF: a search of its configurations in r²SCAN, and then LDA, PBE0, ωB97M-V, Hartree–Fock, MP2 and CCSD(T), 2 runs (1 atoms): 6 to 323 s each on 16 vCPUs (AMD EPYC).", "all-electron runs of the pair at each distance in PySCF: a search of its configurations in r²SCAN, and then LDA, PBE0, ωB97M-V, Hartree–Fock, MP2 and CCSD(T) (2 atoms): 4,979 s on 16 vCPUs (Intel Xeon).", "a search of the pair's configurations, in all-electron Hartree–Fock in PySCF (2 atoms): 228 s on 16 vCPUs (AMD EPYC).", "all-electron runs of a free atom in PySCF, from each high-spin filling of its s and d orbitals: r²SCAN, LDA, PBE0, ωB97M-V, Hartree–Fock, MP2 and CCSD(T) (1 atoms): 231 s on 16 vCPUs (AMD EPYC).", "all-electron r²SCAN single points without spin in PySCF, of the pair and its atoms (2 atoms): 54 s on 16 vCPUs (AMD EPYC)."]}